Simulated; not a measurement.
{"formula": "CuWO4", "space_group": "P-1", "property": "relaxed structure and ground state", "method": {"name": "LDA", "program": "dft", "in_general": "The crystal is relaxed with density functional theory in a plane-wave PAW code, using LDA, the local density approximation, with spin. DFT starts from a learned potential's guess (PET-MAD or PET-OMat) where that lies near the starting structure, and from the starting structure too where the guess goes far. A few collinear magnetic orders are tried wherever a moment survives, and the relaxation keeps the starting symmetry unless such an order lowers it. All this is at 0 K, for perfectly ordered crystals, without zero-point energy, spin–orbit coupling, a Hubbard U or long-range dispersion forces.", "caveats": ["Its PAW files were made for PBE, and in tests two programs' LDA formation energies typically differed by 0.01 eV per atom, and by 0.02 in oxides."]}, "values": {"volume_Å3_per_atom": 10.55, "density_g_per_cm3": 8.17, "formation_energy_eV_per_atom": -1.869, "band_gap_eV": 0.13, "least_direct_gap_eV": 0.4, "magnetic_order": "antiferromagnetic", "net_spin_moment_μB_per_formula_unit": 0.0, "largest_atomic_spin_moment_μB": 0.49}, "structure": {"cell": {"a": 4.583, "b": 4.828, "c": 5.768, "alpha": 87.55, "beta": 83.59, "gamma": 87.69}, "sites": [["Cu", "2i", 0.0021, 0.2495, 0.3417], ["W", "2i", 0.4856, 0.2529, 0.8268], ["O", "2i", 0.2302, 0.9078, 0.3822], ["O", "2i", 0.2456, 0.4298, 0.6439], ["O", "2i", 0.2781, 0.9418, 0.9089], ["O", "2i", 0.282, 0.4263, 0.1192]], "relaxed_in": "LDA", "starting_structure": "a measured one from the Crystallography Open Database", "before_relaxation": {"space_group": "P-1", "cell": {"a": 4.71, "b": 4.885, "c": 5.845, "alpha": 88.35, "beta": 82.8, "gamma": 87.49}, "sites": [["Cu", "2i", 0.0065, 0.2445, 0.3392], ["W", "2i", 0.4775, 0.2553, 0.8271], ["O", "2i", 0.2365, 0.9015, 0.3802], ["O", "2i", 0.2527, 0.4255, 0.6433], ["O", "2i", 0.2825, 0.9465, 0.909], ["O", "2i", 0.2845, 0.4271, 0.1222]]}}, "measured": ["Measured at an unlisted temperature: a = 4.710 Å, b = 4.885 Å, c = 5.845 Å, α = 88.35°, β = 82.80° and γ = 87.49° (Schofield et al., Acta Crystallographica B, 1997; COD 2101692). The relaxed volume is 5.0% smaller. In the measured cell, the relaxed fractional coordinates put every atom within 0.05 Å of its measured place."], "notes_on_the_results": {"notes": ["Relaxed CuWO₄: space group P-1, 12 atoms in the primitive cell, 10.55 Å³ per atom, 8.17 g/cm³", "Neighbours: Cu has 6 O (4 at 1.88 to 1.96 and 2 at 2.28 to 2.38 Å) [CuO₆ octahedron, uneven bonds, angles 80 to 99°]. W has 6 O at 1.78 to 2.13 Å [WO₆ octahedron, uneven bonds, angles 74 to 103°]. O1 has 1 W at 1.84 Å and 2 Cu at 1.94 and 1.96 Å. O2 has 1 W at 1.78 Å and 2 Cu at 1.88 and 2.38 Å. O3 has 2 W at 1.83 and 2.13 Å and 1 Cu at 2.28 Å. O4 has 1 Cu at 1.91 Å and 2 W at 1.97 and 2.03 Å. The shortest Cu–Cu distance is 2.96 Å, W–W 3.10 Å and Cu–W 3.40 Å.", "Formation energy: −1.869 eV per atom, from fcc Cu (space group Fm-3m), bcc W (space group Im-3m) and O₂ molecules.", "Magnetism: antiferromagnetic, with no net moment. Spins are opposed in all of the Cu–Cu pairs at 2.96 Å and in all at 3.09 Å. The spins form alternating (010) layers, 2.4 Å apart. The moments within atomic spheres, whose radii are about 0.4 of each atom's shortest bond and so grow with it, are Cu ±0.49, O2 ±0.05, O4 ±0.05 μB.", "This is the lowest state found from 11 collinear starts. On the structure relaxed from parallel spins, rougher runs with fewer k-points give the states these energies in meV per Cu, by the share of Cu–Cu pairs that are opposed: this order (all at 2.98 Å, all at 3.09 Å, all at 4.51 Å and none at 4.57 Å), −35; all at 2.98 Å, none at 3.09 Å, all at 4.51 Å and none at 4.57 Å, −30; none at 2.98 Å, all at 3.09 Å, none at 4.51 Å and none at 4.57 Å, −15.4; none at 2.98 Å, all at 3.09 Å, none at 4.51 Å and all at 4.57 Å, −13.5; no moments, 0. With each relaxed and with the full k-points, this state lies 38 meV per Cu below the state without moments. The list leaves out further states, from −7.7 up.", "Band gap (LDA): 0.13 eV, indirect, from a point near k = (−0.12, 0.47, 0.32) to a point near k = (0.26, 0.15, 0.24). The least direct gap is 0.40 eV, at a point near k = (0.19, 0.14, 0.21). Here k is in the reciprocal axes of the conventional cell."]}, "run_times": {"this_calculation": ["LDA single point, 9 runs (12 atoms): from 6 s (160 k-points, light settings) to 16 s (160 k-points, spin-polarised, light settings) on 4 vCPUs, summing to 1.7 min.", "LDA single point, 10 runs: from 8 s (24 atoms, 84 k-points, spin-polarised, light settings) to 1.7 min (12 atoms, 784 k-points, spin-polarised) on 16 vCPUs, summing to 5.6 min.", "LDA relaxation, 5 runs (spin-polarised): from 19 s (12 atoms, 160 k-points, 6 steps) to 1.7 min (24 atoms, 160 k-points, 7 steps) on 16 vCPUs, summing to 3.4 min.", "LDA single point with band energies, 3 runs (12 atoms, 784 k-points, spin-polarised): from 44 s (bands at 483 k-points) to 94 s (bands at 30 k-points) on 16 vCPUs, summing to 3.0 min.", "Together these used 3.3 vCPU-hours."]}}